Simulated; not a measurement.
{"formula": "FeNbN", "space_group": "P4/nmm", "property": "orbital make-up of the electronic states", "method": {"name": "r²SCAN, with Löwdin's projections of the states", "program": "our DFT code", "known_error": "In our tests on 61 crystals, our DFT code and VASP agreed within 0.05 eV on a centre and 1 point on a share nine times in ten, but another choice of orbitals often changes a share by 10 to 60% of itself, and typically moves a centre by 0.1 eV, or by 0.3 for an early metal's d and 0.7 for a metal's p."}, "notes": ["Our DFT code projects the states on free atoms' orbitals, made orthogonal by Löwdin's method, and our own script averages over energy, so counts and shares are approximate.", "A shell's centre is the mean energy of the middle 80% of its filled states, over all its element's atoms, and its marks are the means around their 10% and 90% points. Its count includes its share of the bonds, so a formally empty shell has one too.", "What a shell has below the lowest energy that is counted, as in the 2s bands of N, O and F, is left out, so its count can be short.", "Energies are from the Fermi level, and states are counted down to −12 eV. A shell may have gaps between its marks, so its centre is a mean and needn't be a level. Weight in a distant band can pull a mark far out, and the centre too.", "Densities of states are of both spins, and are converged to about 5%, except beside narrow peaks and in dips. Those at the Fermi level are averaged over about 0.1 eV, so beside a steep edge they take in its tail.", "The rest of the states lies in shells that aren't named, such as most elements' outer s, or in no orbital, as between the atoms. Most metals' empty p shells aren't projected on, so their neighbours' counts and shares take in part of that weight.", "The remaining notes are on the crystal's structure and ground state.", "r²SCAN can give a metal moments that are too large, or that the real one lacks, and can choose the wrong order.", "r²SCAN puts the magnetic metals Cr, Fe and Co too low in energy beside many of their compounds, so this crystal's energy above the hull may be too high."], "structure": {"origin_choice": 2, "cell": {"a": 3.03, "c": 7.279}, "sites": [["Fe", "2c", 0.25, 0.25, 0.0849], ["Nb", "2c", 0.25, 0.25, 0.6794], ["N", "2c", 0.25, 0.25, 0.3659]], "relaxed_in": "r²SCAN", "starting_structure": "a calculated one from the Alexandria database"}, "values": {"filled_shells": {"Fe 3d": {"electrons_per_atom": 6.7, "centre_eV": -2.67, "lower_mark_eV": -4.7, "upper_mark_eV": -1.0}, "Nb 4d": {"electrons_per_atom": 3.6, "centre_eV": -4.13, "lower_mark_eV": -7.4, "upper_mark_eV": -0.8}, "N 2p": {"electrons_per_atom": 4.1, "centre_eV": -5.88, "lower_mark_eV": -7.7, "upper_mark_eV": -2.8}}, "states_at_the_fermi_level_per_eV_per_atom": 0.28, "mean_states_per_eV_per_atom_in_ranges_from_the_fermi_level": {"−1.5 to 0 eV": 0.49, "−0.3 to 0 eV": 0.31, "0 to 0.3 eV": 0.27, "0 to 1.5 eV": 0.53}, "shares_at_the_fermi_level_percent": {"Nb 4d": 44, "Fe 3d": 42, "N 2p": 8, "the rest": 5}, "states_at_the_fermi_level_per_eV_per_atom_of_its_element": {"Fe 3d": 0.35, "Nb 4d": 0.36, "N 2p": 0.069}}, "ground_state": {"method": "r²SCAN", "program": "our DFT code", "energy_above_hull_meV_per_atom": 70, "magnetic_order": "ferromagnetic"}, "notes_on_the_results": {"notes": ["Within 1.5 eV of the Fermi level the density of states, per eV and atom and averaged over about 0.1 eV, is highest (1.17) at the upper end of that range. Within 1.5 eV of the Fermi level it is lowest (0.27) at +0.25 eV."]}, "run_times": {"this_property": ["Our DFT code, r²SCAN single point with density of states (6 atoms, 720 k-points, 4,356-point k-mesh for the density of states, spin-polarised): 18 s on 16 vCPUs (AMD EPYC)."]}}